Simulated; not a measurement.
{"formula": "NaCuZr2F11", "space_group": "P-1", "property": "surface energy and band edges", "of": {"face": "(0 1 0)", "terminations": ["CuF2, with F at 0.61 Å beneath it as cut", "F, with F at 0.25 Å and Zr at 0.57 Å beneath it as cut"]}, "method": {"name": "r²SCAN on a slab, with HSE06 for the band edges that are marked so", "program": "dft", "known_error": "Magnets with a gap are untested, and on ten faces of other crystals ionisation energies were on average 0.8 eV too low in r²SCAN and 0.4 eV off in HSE06, and up to 1.7 and 1.1 too low."}, "notes": ["The slab was started in the crystal's magnetic order, and no other was tried at the face.", "The moments are sizes, for each element's outermost atoms, however deep those lie. Each is within a sphere whose radius is about 0.4 of its atom's shortest bond, so a change in that bond at the face changes the value by that alone.", "The cut breaks 7.3 Zr–F (2.10 to 2.15 Å) and 4.8 Cu–F (1.93 to 2.33 Å) bonds per nm², for the two new faces together.", "The slab's two sides differ, so its energy and stress are their means, and any pair of numbers is in the order of the terminations.", "The slab's atoms weren't shaken in DFT, so any distortion that orders the orbitals at the face may have been missed. In our tests with a U on six faces whose ions have a choice of orbitals, shaking lowered two surface energies, by 12 and 23%.", "The slab is bare and stoichiometric. A learned potential (PET-OMat) chose its cut and starting positions, from which r²SCAN relaxed it, with its middle held. A reconstruction may have been missed.", "The remaining notes are on the crystal's structure and ground state.", "r²SCAN can choose the wrong magnetic order, or give one to a crystal that really has none."], "caution": "Some of these results are doubtful; see the notes after them.", "structure": {"cell": {"a": 5.426, "b": 5.776, "c": 7.657, "alpha": 110.5, "beta": 96.31, "gamma": 106.27}, "sites": [["Na", "1a", 0, 0, 0], ["Cu", "1g", 0, 0.5, 0.5], ["Zr", "2i", 0.4853, 0.2679, 0.7636], ["F", "1f", 0.5, 0, 0.5], ["F", "2i", 0.1997, 0.9326, 0.7226], ["F", "2i", 0.2013, 0.3802, 0.6512], ["F", "2i", 0.2542, 0.5098, 0.3481], ["F", "2i", 0.2247, 0.8011, 0.1145], ["F", "2i", 0.3612, 0.3316, 0.0294]], "relaxed_in": "r²SCAN", "starting_structure": "a calculated one from the Materials Project", "slab": {"atoms": 60, "thickness_A": 20.3, "surface_cell": {"a": 5.43, "b": 7.66, "gamma": 83.7}}}, "values": {"mean_surface_energy_J_per_m2": 0.54, "ionisation_energy_eV": [8.2, 7.71], "electron_affinity_eV": [6.63, 6.14], "ionisation_energy_hse06_eV": [10.2, 9.78], "electron_affinity_hse06_eV": [5.11, 4.69], "mean_tensile_surface_stress_averaged_over_directions_N_per_m": 0.0, "outer_atoms_move_out_from_slab_middle_A": [{"F": {"least": -1.1, "greatest": -0.17}, "Cu": -0.8}, {"F": 0.66}], "moment_within_spheres_of_topmost_atoms_μB": [{"Cu": 0.74}, {"Cu": 0.8}], "their_moment_within_spheres_in_the_crystal_μB": [{"Cu": 0.8}, {"Cu": 0.8}]}, "ground_state": {"method": "r²SCAN", "program": "dft", "energy_above_hull_meV_per_atom": 13, "magnetic_order": "ferromagnetic", "kind_of_order_is_decided_in_this_method": false}, "notes_on_the_results": {"notes": ["Relaxing moves F atoms by up to 2.2 Å, so the values are of a face that has rearranged, and may no longer end as it was cut.", "Another cut of this face gives 0.43 J/m², as the mean of its two sides.", "Another cut of this face gives 0.46 J/m².", "The remaining notes are on the crystal's structure and ground state.", "The magnetic order is undecided, since the lowest states are too close to rank with confidence.", "Without a U, the gap in r²SCAN of a compound with moments on an open d shell can be several times too narrow."]}, "run_times": {"this_property": ["The learned potential PET-OMat, first guess at the structure, which DFT may not use (15 atoms): 10 s on 4 vCPUs (AMD EPYC).", "The learned potential PET-OMat, screening and relaxations of candidate slabs, 4 runs: from 2.9 min (at most 96 atoms, 1 face) to 14 min (at most 96 atoms, 13 faces) on 16 vCPUs, summing to 23 min.", "r²SCAN relaxation in a fixed cell, 10 runs (spin-polarised, cell with vacuum): from 52 s (45 atoms, 9 k-points, 7 steps) to 5.4 min (120 atoms, 6 k-points, 8 steps) on 16 vCPUs (AMD EPYC), summing to 23 min.", "r²SCAN single point, 21 runs (spin-polarised): from 9 s (15 atoms, 60 k-points) to 2.2 min (120 atoms, 8 k-points, cell with vacuum) on 16 vCPUs (AMD EPYC), summing to 17 min.", "r²SCAN single point with band energies, 5 runs (spin-polarised, cell with vacuum): from 2.2 min (60 atoms, 12 k-points, bands at 29 k-points) to 5.1 min (150 atoms, 4 k-points, bands at 14 k-points) on 16 vCPUs (AMD EPYC), summing to 17 min.", "r²SCAN single point with band energies (15 atoms, 45 k-points, bands at 1 k-point, spin-polarised): 17 s on 4 vCPUs (AMD EPYC).", "HSE06 single point with band energies (15 atoms, 45 k-points, bands at 4 k-points, spin-polarised): 45 s on 16 vCPUs (AMD EPYC).", "HSE06 single point, 5 runs (spin-polarised, cell with vacuum): from 1.9 min (60 atoms, 4 k-points) to 11 min (90 atoms, 4 k-points) on 16 vCPUs (AMD EPYC), summing to 23 min.", "Together these used 28 vCPU-hours.", "These runs were for 5 cuts of its faces together."]}}